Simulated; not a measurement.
{"formula": "Sr2Au6ZnAl", "space_group": "C2/m", "property": "orbital make-up of the electronic states", "method": {"name": "r²SCAN, with Löwdin's projections of the states", "program": "our DFT code", "known_error": "In our tests on 61 crystals, our DFT code and VASP agreed within 0.05 eV on a centre and 1 point on a share nine times in ten, but another choice of orbitals often changes a share by 10 to 60% of itself, and typically moves a centre by 0.1 eV, or by 0.3 for an early metal's d and 0.7 for a metal's p."}, "notes": ["Our DFT code projects the states on free atoms' orbitals, made orthogonal by Löwdin's method, and our own script averages over energy, so counts and shares are approximate.", "A shell's centre is the mean energy of the middle 80% of its filled states, over all its element's atoms, and its marks are the means around their 10% and 90% points. Its count includes its share of the bonds, so a formally empty shell has one too.", "In our tests against measurement (in arXiv:1505.05245 and arXiv:2007.11150), r²SCAN put the d states of Zn and Cd 1.6 to 3.2 eV too high.", "Energies are from the Fermi level, and states are counted down to −12 eV, or −17 for Zn 3d and Al 3p. A shell may have gaps between its marks, so its centre is a mean and needn't be a level. Weight in a distant band can pull a mark far out, and the centre too.", "Densities of states are of both spins, and are converged to about 5%, except beside narrow peaks and in dips. Those at the Fermi level are averaged over about 0.1 eV, so beside a steep edge they take in its tail.", "The empty d shell of Sr is projected on for the shares, and not for the counts.", "The d shell of Sr is wide enough to take in part of the neighbours' states, so its weight at the Fermi level can be too high.", "These states are calculated without spin–orbit coupling, which would split Au 5d."], "caution": "Some of these results are doubtful; see the notes after them.", "structure": {"cell": {"a": 12.635, "b": 5.699, "c": 8.612, "beta": 131.81}, "sites": [["Sr", "4i", 0.2549, 0, 0.8053], ["Au", "4i", 0.2492, 0, 0.3723], ["Au", "8j", 0.0124, 0.2478, 0.267], ["Zn", "2a", 0, 0, 0], ["Al", "2d", 0, 0.5, 0.5]], "relaxed_in": "r²SCAN", "starting_structure": "a calculated one from the Alexandria database"}, "values": {"filled_shells": {"Au 5d": {"electrons_per_atom": 9.8, "centre_eV": -4.78, "lower_mark_eV": -6.2, "upper_mark_eV": -3.5}, "Zn 3d": {"electrons_per_atom": 10.0, "centre_eV": -7.64, "lower_mark_eV": -8.1, "upper_mark_eV": -6.6}, "Al 3p": {"electrons_per_atom": 2.7, "centre_eV": -3.46, "lower_mark_eV": -7.0, "upper_mark_eV": -0.5}}, "states_at_the_fermi_level_per_eV_per_atom": 0.36, "mean_states_per_eV_per_atom_in_ranges_from_the_fermi_level": {"−1.5 to 0 eV": 0.28, "−0.3 to 0 eV": 0.35, "0 to 0.3 eV": 0.38, "0 to 1.5 eV": 0.43}, "shares_at_the_fermi_level_percent": {"Sr 4d": 25, "Al 3p": 16, "Au 5d": 13, "the rest": 46}, "states_at_the_fermi_level_per_eV_per_atom_of_its_element": {"Sr 4d": 0.44, "Au 5d": 0.079, "Zn 3d": 0.007, "Al 3p": 0.56}}, "ground_state": {"method": "r²SCAN", "program": "our DFT code", "energy_above_hull_meV_per_atom": 79, "magnetic_order": "none"}, "notes_on_the_results": {"notes": ["Within 1.5 eV of the Fermi level the density of states, per eV and atom and averaged over about 0.1 eV, is highest (0.60) at +1.45 eV. Within 1.5 eV of the Fermi level it is lowest (0.16) at −1.35 eV.", "The rest of the states lies in shells that aren't named, such as most elements' outer s, or in no orbital, as between the atoms. At the Fermi level it is so large that the named shells are a poor description. Most metals' empty p shells aren't projected on, so their neighbours' counts and shares take in part of that weight."]}, "run_times": {"this_property": ["Our DFT code, r²SCAN single point with density of states, 2 runs (10 atoms, 7×7×7 k-mesh, 14×14×14 k-mesh for the density of states): 55 s to 2.7 min each on 16 vCPUs.", "Of these, the runs added for the analysis of the shells (methods run: r²SCAN) used 15 vCPU-minutes.", "Of these, the runs added for the analysis of the Fermi level (methods run: r²SCAN) used 43 vCPU-minutes.", "A calculation may also rest on runs that weren't added for it."]}}